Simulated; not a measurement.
{"formula": "CrMnFe2", "space_group": "F-43m", "property": "Bader charges", "method": {"name": "r²SCAN, with Bader's analysis of the density", "program": "our DFT code", "known_error": "In our tests on over 100 crystals, our DFT code's and VASP's mean charges of an element differed by 0.01 e in the median, and by about 0.3 e at most, in perchlorates, where our DFT code's match a calculation with all the electrons."}, "notes": ["Sites are numbered by element in the order of the structure's list, and are given only where an element's atoms differ by 0.05 e or more.", "A Bader charge is not an oxidation state: in a salt it's usually smaller, and in an alloy it also counts how the atoms share the space.", "Our own script averages the atoms' charges, and gives any maximum of the density on a bond between two like atoms of a non-metal or metalloid to those atoms.", "Electrons between the atoms, as in an electride, count as an atom's unless the density has a maximum there.", "The remaining notes are on the crystal's structure and ground state.", "r²SCAN puts the magnetic metals Cr, Fe and Co too low in energy beside many of their compounds, so one that has been made can seem unstable, most of all where that element is among its competing phases.", "r²SCAN can give a metal moments that are too large, or that the real one lacks, and can choose the wrong order."], "structure": {"cell": {"a": 5.83}, "sites": [["Cr", "4a", 0, 0, 0], ["Mn", "4c", 0.25, 0.25, 0.25], ["Fe", "4b", 0.5, 0.5, 0.5], ["Fe", "4d", 0.75, 0.75, 0.75]], "relaxed_in": "r²SCAN", "starting_structure": "a calculated one from the Open Quantum Materials Database"}, "values": {"mean_charges_e": {"Cr": 0.39, "Mn": 0.08, "Fe": -0.24}, "charges_of_unlike_sites_e": {"Fe1": -0.3, "Fe2": -0.18}, "mean_basin_volumes_Å3": {"Cr": 11.7, "Mn": 12.2, "Fe": 12.8}}, "ground_state": {"method": "r²SCAN", "program": "our DFT code", "energy_above_hull_meV_per_atom": 77, "magnetic_order": "ferrimagnetic"}, "run_times": {"this_property": ["Our DFT code, r²SCAN single point with Bader charges (4 atoms, 16×16×16 k-mesh, spin-polarised): 73 s on 4 vCPUs (AMD EPYC)."]}}